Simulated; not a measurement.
{"series": "BHN(C(CH3)(NCH(CH3)2))(CH(CH3)2)*, on the clean faces of conductors", "what_changes": "the face", "about": "These values are gathered from the members' own records, and the series may have further members that aren't given here. A pair of members is compared in the methods that have both. The methods disagree on it if two put it in opposite orders, each by more than any stated margin, and it's otherwise too close to tell if one is within that margin. Signs are counted likewise. A percentage is null where the mean size is within the margin. Agreement between methods doesn't show that they're right.", "quantities": [{"quantity": "the energy of BH3(g) + 2 NH3(g) + 8 CH4(g) → BHN(C(CH3)(NCH(CH3)2))(CH(CH3)2)* + 11.5 H2(g), in eV", "methods_and_checks": ["Plane-wave PAW DFT. rev-vdW-DF2 made the structures and vibrations, from starts that learned potentials proposed, and r²SCAN+rVV10, optB88-vdW and RPBE are single points on those structures. optB88-vdW is close kin to rev-vdW-DF2, so their agreement shows little, and RPBE has no dispersion, so it binds large fragments too weakly. A star marks what is adsorbed. Each fragment is alone in its cell on a clean face, where a film that grows is crowded and rough. Energies are electronic, with no zero-point energy unless they say so. Against 9 binding energies of H, O and small molecules on Ru, Rh and Ir, derived from measurements, the mean absolute error was 0.33 eV (29% of the mean size) in rev-vdW-DF2, 0.49 (43%) in r²SCAN+rVV10, 0.33 (29%) in optB88-vdW and 0.29 (25%) in RPBE. In rev-vdW-DF2, all of them were too strong. RPBE's error is mostly that of NH₃ and two alkanes, which it binds too weakly or not at all. In rev-vdW-DF2, 7 differences between them of over 0.2 eV (0.61 on average) were 25% off, and 100% had the right sign. So rev-vdW-DF2 missed our pass mark (0.2 eV and 25%, with differences under 50% off and 85% right in sign). Trends between faces are barely tested. No measured case had a halogen, a precursor or a large ligand, or was on Mo or a compound."], "members": [{"member": "Co(0001)", "note": "It changes the cell's moment by -2.0 μB in rev-vdW-DF2, but by +0.4 in r²SCAN+rVV10, so their magnetic states may differ.", "rev-vdW-DF2": 3.43, "r²SCAN+rVV10": 4.21, "optB88-vdW": 3.38, "RPBE": 7.24}, {"member": "Cu(111)", "rev-vdW-DF2": 4.68, "r²SCAN+rVV10": 5.2, "optB88-vdW": 4.58, "RPBE": 8.23}], "agreement": {"margin": 0.05, "all methods but RPBE": {"on_each_member's_sign": {"agree": 2, "disagree": 0}, "on_each_pair's_order": {"agree": 1, "disagree": 0}}, "all methods": {"on_each_member's_sign": {"agree": 2, "disagree": 0}, "on_each_pair's_order": {"agree": 1, "disagree": 0}}, "r²SCAN+rVV10 against rev-vdW-DF2": {"on_each_member's_sign": {"agree": 2, "disagree": 0}, "on_each_pair's_order": {"agree": 1, "disagree": 0}, "mean_difference": 0.65, "mean_absolute_difference_as_percent_of_the_mean_size": 16.0, "mean_absolute_difference_in_changes_between_members_as_percent_of_their_mean_size": 20.8}, "optB88-vdW against rev-vdW-DF2": {"on_each_member's_sign": {"agree": 2, "disagree": 0}, "on_each_pair's_order": {"agree": 1, "disagree": 0}, "mean_difference": -0.075, "mean_absolute_difference_as_percent_of_the_mean_size": 1.8, "mean_absolute_difference_in_changes_between_members_as_percent_of_their_mean_size": 4.0}, "RPBE against rev-vdW-DF2": {"on_each_member's_sign": {"agree": 2, "disagree": 0}, "on_each_pair's_order": {"agree": 1, "disagree": 0}, "mean_difference": 3.68, "mean_absolute_difference_as_percent_of_the_mean_size": 90.8, "mean_absolute_difference_in_changes_between_members_as_percent_of_their_mean_size": 20.8}}}]}